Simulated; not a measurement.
{"formula": "Bi3NiMn2O9", "space_group": "C2/c", "property": "Bader charges", "method": {"name": "r²SCAN+U (U = 2.4 eV on Ni and 1.7 eV on Mn), with Bader's analysis of the density", "program": "our DFT code", "known_error": "In our tests on over 100 crystals, our DFT code's and VASP's mean charges of an element differed by 0.01 e in the median, and by about 0.3 e at most, in perchlorates, where our DFT code's match a calculation with all the electrons."}, "notes": ["A Bader charge is not an oxidation state: in a salt it's usually smaller, and in an alloy it also counts how the atoms share the space.", "Our own script averages the atoms' charges, and gives any maximum of the density on a bond between two like atoms of a non-metal or metalloid to those atoms.", "Electrons between the atoms, as in an electride, count as an atom's unless the density has a maximum there.", "The values leave out spin–orbit coupling.", "The remaining notes are on the crystal's structure and ground state.", "r²SCAN+U can choose the wrong magnetic order, or give one to a crystal that really has none."], "caution": "The crystal's structure or ground state is in some doubt; see the notes after the results.", "structure": {"cell": {"a": 9.452, "b": 5.614, "c": 13.276, "beta": 89.23}, "sites": [["Bi", "4e", 0, 0.0339, 0.25], ["Bi", "8f", 0.179, 0.482, 0.4262], ["Ni", "4a", 0, 0, 0], ["Mn", "8f", 0.1618, 0.4937, 0.1687], ["O", "4e", 0, 0.5828, 0.25], ["O", "8f", 0.0422, 0.2501, 0.1049], ["O", "8f", 0.1189, 0.2514, 0.5678], ["O", "8f", 0.1877, 0.0847, 0.9237], ["O", "8f", 0.2153, 0.2333, 0.2638]], "relaxed_in": "r²SCAN+U (U = 2.4 eV on Ni and 1.7 eV on Mn)", "starting_structure": "a calculated one from the Materials Project"}, "values": {"mean_charges_e": {"Bi": 1.97, "Ni": 1.35, "Mn": 1.89, "O": -1.23}, "mean_basin_volumes_Å3": {"Bi": 16.8, "Ni": 8.2, "Mn": 7.1, "O": 11.5}}, "ground_state": {"method": "r²SCAN+U", "program": "our DFT code", "energy_above_hull_meV_per_atom": 68, "magnetic_order": "ferromagnetic", "kind_of_order_is_decided_in_this_method": false}, "notes_on_the_results": {"notes": ["The remaining notes are on the crystal's structure and ground state.", "The magnetic order is undecided, since the lowest states are too close to rank with confidence.", "The gap depends on the order: in r²SCAN+U and on the same k-points, another state, with opposed spins and no net moment, has a gap of 0.37 eV.", "The crystal comes out as a metal with its U, which suits insulators: a U favours moments, and an order of charges or orbitals that would open a gap can be missed."]}, "run_times": {"this_property": ["Our DFT code, r²SCAN+U single point with Bader charges (30 atoms, 288 k-points, spin-polarised): 2.3 min on 16 vCPUs (AMD EPYC)."]}}